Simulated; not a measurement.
{"molecule": "SOF", "what": "The cross section and rate for the ionisation of fluorooxosulfur by electrons, with its polarisability, in the gas", "formula": "FOS", "about": "Each species is calculated as one molecule in vacuum, in its lowest form found. Molecules are chosen to fill series, and some have never been made.", "series": ["The ions of MOF, in the gas", "The ions of S(O)X, in the gas", "The ions of SOₙF, in the gas", "The ions of SOFₙ, in the gas"], "method": {"structure": "The lowest form found of the neutral, a doublet, from starts that the learned potential OrbMol-v2 proposed. It was relaxed in ωB97X-D3(BJ), in PySCF.", "cross_section": "The binary-encounter-Bethe (BEB) model of Kim and Rudd (Phys. Rev. A 50, 3954), a formula with no fitted constant, on the binding and kinetic energies of Hartree–Fock orbitals from PySCF 2.15.1. Those are in def2-TZVP. The level with the largest share (95%) of the orbital that ωB97X-D3(BJ)'s ion lacks is moved to ωB97M-V's vertical ionisation energy, as is any that lies above that, and the others keep Hartree–Fock's energies, which are often too deep. The rates depend strongly on those levels, so they're rougher than the peak. It's the total over all the ions that a collision gives, but leaves out excitation followed by autoionisation. Orbitals of like energies are listed together. Atoms beyond Ne have that basis uncontracted, and SBKJC core potentials, after Huo and Kim (Chem. Phys. Lett. 319, 576). Ionisation from those cores is left out.", "on_G₀W₀'s_levels": "The same sum, on ωB97X-D3(BJ)'s orbitals in that basis, with their binding energies from PySCF's G₀W₀ (density-fitted, by analytic continuation), and with no level moved. Each estimates a band of the photoelectron spectrum, without spin–orbit coupling, though beyond about 20 eV a real band often breaks up into satellites. Levels that DFT puts deeper than 40 eV only keep DFT's energies, and are marked so. A level's make-up is Löwdin's, in the free atoms' orbitals. Each spin has levels of its own, which only roughly stand for the ion's multiplets.", "dipole_and_polarisability": "ωB97M-V without its VV10 term, in PySCF, with all electrons in x2c-TZVPPall and diffuse functions. The polarisability is the electronic part alone, from the dipole in small static fields."}, "checks_against_measurements": ["On 13 measured peak cross sections of main-group molecules (etchants, CO2 and halides of Si, Ga, Ge and Sn), BEB on Hartree–Fock's levels is off by a mean of 1.54 Å² (20.6%), and it misses the limits that were set beforehand (20% in values, 50% in their differences, and 85% of those with the right sign). Its mean signed error is -9.8%, and its largest is 3.71 Å². Its differences between related molecules are 38% off, and 10 of the 11 that are clearly not zero have the right sign. On those 13, BEB on G₀W₀'s levels is off by 22.7%, and misses the limits too. On 7 more (alcohols, oxides of nitrogen and C2H2), which are too few to judge, the two are off by 12.5% and 20.6%, or 16.1% and 19.5% with a rough value for SiMe4.", "The rates, and the cross sections away from the peak, aren't checked.", "On 240 measured photoelectron bands up to 20 eV, of 50 small closed-shell molecules with no metal (matched in order), G₀W₀ is off by a mean of 0.24 eV (1.6%) and at most 1.0 eV, which passes the limit of 3% that was set beforehand. On 58 measured first bands of closed shells, many with heavy atoms, G₀W₀ is off by a mean of 0.15 eV (1.3%) and at most 0.5 eV, which passes the limit of 3% that was set beforehand. Radicals' aren't checked.", "On 16 measured polarisabilities (of hydrides, halides, three metallocenes and OsO4), ωB97M-V is off by a mean of 0.31 Å³ (3.6%), which passes the limit of 6% that was set beforehand, as do its trends. It had no case like this one, so this counts as unchecked."], "vertical_ionisation_energy_eV": {"ωB97M-V": 10.01, "PBE0-D3(BJ)": 10.22, "r²SCAN-D4": 10.09, "B2GP-PLYP-D3(BJ)": 10.0, "CCSD(T)": 9.92}, "Hartree–Fock_orbitals_[binding_eV,kinetic_eV,electrons]": [[11.4, 43.8, 1, "moved to the ionisation energy"], [13.9, 43.8, 1], [14.0, 56.5, 1], [14.9, 61.8, 1], [16.0, 57.1, 1], [16.6, 60.8, 1], [18.1, 66.6, 1], [19.4, 73.3, 2], [19.9, 72.9, 1], [20.0, 64.1, 2], [20.5, 66.0, 1], [24.6, 54.8, 1], [26.2, 48.7, 1], [38.2, 64.2, 1], [39.7, 69.5, 1], [44.9, 97.1, 2], [561.1, 794.6, 2], [716.8, 1013.4, 2]], "BEB_cross_section_Å²": {"12 eV": 0.109, "15 eV": 0.316, "20 eV": 0.967, "30 eV": 2.48, "50 eV": 4.07, "70 eV": 4.68, "100 eV": 4.88, "200 eV": 4.27, "500 eV": 2.7, "1000 eV": 1.69}, "its_peak": {"eV": 98, "Å²": 4.88}, "BEB_rate_coefficient_for_Maxwellian_electrons_m³_per_s": {"kT = 2 eV": {"value": 5.8e-17, "with_the_methods'_highest_and_lowest_ionisation_energies": [5.2e-17, 6.1e-17]}, "kT = 3 eV": {"value": 5.1e-16, "with_the_methods'_highest_and_lowest_ionisation_energies": [4.8e-16, 5.3e-16]}, "kT = 5 eV": {"value": 3.9e-15, "with_the_methods'_highest_and_lowest_ionisation_energies": [3.7e-15, 3.9e-15]}, "kT = 10 eV": {"value": 2.4e-14, "with_the_methods'_highest_and_lowest_ionisation_energies": [2.4e-14, 2.5e-14]}}, "on_G₀W₀'s_levels": {"G₀W₀_levels_[binding_eV,kinetic_eV,electrons,make-up]": [[10.1, 48.6, 1, "59% S 3p, 31% O 2p"], [13.1, 62.0, 1, "63% O 2p"], [13.5, 64.4, 1, "66% O 2p"], [14.0, 56.5, 1, "56% O 2p, 21% F 2p"], [14.7, 65.4, 1, "39% O 2p, 34% F 2p"], [15.1, 68.1, 1, "40% F 2p, 35% O 2p"], [15.4, 68.5, 1, "52% O 2p, 37% F 2p"], [17.2, 69.1, 2, "66% F 2p"], [17.6, 68.5, 1, "55% F 2p, 24% O 2p"], [17.9, 59.0, 2, "47% F 2p, 26% S 3p"], [18.3, 61.1, 1, "42% F 2p, 23% O 2p"], [22.3, 55.0, 1, "34% S 3s, 31% F 2p"], [23.1, 51.9, 1, "40% S 3s, 25% F 2p"], [33.1, 66.4, 1, "59% O 2s"], [33.7, 68.6, 1, "60% O 2s"], [38.6, 94.5, 2, "80% F 2s"], [524.3, 793.8, 2, "100% O 1s", "DFT's"], [675.0, 1012.9, 2, "100% F 1s", "DFT's"]], "BEB_cross_section_Å²": {"12 eV": 0.0972, "15 eV": 0.344, "20 eV": 1.24, "30 eV": 2.96, "50 eV": 4.72, "70 eV": 5.35, "100 eV": 5.53, "200 eV": 4.8, "500 eV": 3.02, "1000 eV": 1.89}, "its_peak": {"eV": 96, "Å²": 5.54}, "BEB_rate_coefficient_for_Maxwellian_electrons_m³_per_s": {"kT = 2 eV": 6.1e-17, "kT = 3 eV": 5.8e-16, "kT = 5 eV": 4.6e-15, "kT = 10 eV": 2.9e-14}, "agreement": "Its first level, at 10.08 eV, is 1% above ωB97M-V's vertical ionisation energy. Its peak is 14% above that on Hartree–Fock's levels, and its rate at kT = 3 eV is 13% above theirs."}, "in_ωB97M-V": {"dipole_moment_D": 1.75, "mean_polarisability_Å³": 3.71}, "atoms_in_ωB97X-D3(BJ)_Å": "S 0.000 0.000 0.000; O -1.440 0.068 -0.156; F 0.509 -1.366 -0.673", "run_times": ["ωB97X-D3(BJ) relaxations of a neutral species, with its vibrations, and its single points in four functionals and with spin–orbit coupling, and its ions at that structure, its Hartree–Fock orbitals and its dipole in small fields, in PySCF (3 atoms): 101 s on 4 vCPUs (AMD EPYC).", "ωB97X-D3(BJ) single points of a neutral and its cation, with the neutral's Hartree–Fock orbitals and G0W0 levels, in PySCF (3 atoms): 16 s on 4 vCPUs (AMD EPYC)."]}